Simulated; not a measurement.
{"material": "amorphous SiO₂/largely crystalline HfO₂ with an oxide layer of 75% W and 25% Na", "family": "dipole layers between amorphous silica and largely crystalline hafnia", "design": {"dopant": "W", "codopant": "Na", "share": 25}, "added_cations_1e14_per_cm2": {"Na": 1.81, "W": 5.44}, "method": "Learned potentials made this structure. NEP89 quenched the two films, and PET-MAD relaxed them, and then, with every mass set to 25 u, melted the middle of the stack at 5000 K, held it at 3200 K for 4.5 ps, cooled it to 1400 K in 9 ps and then to 100 K, and relaxed it. r²SCAN at 500 eV (PAW, Γ point, dipole correction) then relaxed it for up to 12 steps, towards 0.12 eV/Å. Atoms tagged 0 stayed where the potentials put them, and those tagged 2 moved as one body. The undoped stacks' and crystalline oxides' values were calculated beforehand in the DFT code, with the same PAW files. A threshold shift is the vacuum step of a blank, which is the same stack with a layer of HfO₂, less this stack's.", "check_against_measurements": "This method missed its check: for six elements, differences between mean shifts were 0.32 V off, where 0.25 was allowed and predicting no change gives 0.44. That supports a large change's direction, and not its size. The other quantities are unchecked. No measured shift was compared for Na. No measured shift was compared for W.", "limits": "There is no silicon channel, gate metal or fixed charge, and the layer was put at the interface by hand. The potentials have no explicit long-range electrostatics. PET-MAD's energies favour large dipoles more than r²SCAN's do, so it probably exaggerates differences between layers. The slab's free faces can set its gap. The melt's height is fixed by an assumed volume for each oxide, which the added thickness mostly repeats.", "note": "This is one small glass. Its step scatters from glass to glass by 0.6 to 1.2 V, depending on the layer, so only the mean of many is a prediction. A state's shares are as the DFT code divides it among the atoms, and another division would give other shares.", "zero_of_the_shifts": "The blank only adds HfO₂ to HfO₂, which should shift nothing, yet its vacuum step lies 0.26 ± 0.05 V from that of the stack with no layer, for an unknown cause. So the zero of these shifts is unsure by about that much, and those from the blank were mostly more negative than the measured ones.", "threshold_shift_of_all_cells_V": {"mean": -0.614, "standard_error": 0.08, "cells": 126, "mean_from_the_stack_with_no_layer": -0.355}, "r2SCAN": {"vacuum_step_hafnia_less_silica_eV": 0.081, "slab_gap_eV": 2.35, "highest_filled_state_shares": {"O": 0.96, "Si": 0.0, "Hf": 0.04, "W": 0.0, "Na": 0.0}, "lowest_empty_state_shares": {"O": 0.35, "Si": 0.0, "Hf": 0.02, "W": 0.63, "Na": 0.0}, "threshold_shift_V": -1.47, "largest_force_left_eV_per_angstrom": 0.102, "dopants": {"Na": {"effective_coordination_number": 3.85, "oxygen_bond_angstrom": 2.376, "share_of_its_oxygens_on_Si": 0.12, "share_of_its_oxygens_on_Hf": 0.0}, "W": {"effective_coordination_number": 4.36, "oxygen_bond_angstrom": 1.827, "share_of_its_oxygens_on_Si": 0.0, "share_of_its_oxygens_on_Hf": 0.36}}, "Si_O_Si_bridges": 48, "oxygens_on_one_Si": 0, "O_O_bonds": 0}, "structure_from_the_learned_potentials": {"cell_angstrom": [10.5, 10.5, 30.0], "elements": "O O O Si O O Si Si O O O O O O Si O O Si Si O O O Si O O Si Si Si Si O O O Si Si O O O O O O O O O Si O Si O O O O O O Si Si Si O Si O Si O Si O O Si O Si Si O O O O O O O Hf O O O Hf O O O Hf O O O O Hf Hf Hf O Hf Hf Hf O Hf Hf O Hf O Hf Hf O O O Hf Hf O O O O O Hf O O O Hf O O O Hf Hf O Hf O Hf Hf O O O O O O O O O Hf O O O O O O O W O O O W O O W O Na O W O O O O O O O O O Na W O O W O", "tags": "001010111011001110000110000011110101011110001100110011000111111100001100212122211211121222112121112111212212211112122212222121111112221122221212111111111111111111111111111", "positions_angstrom": [[1.993, 1.491, 8.82], [4.124, 2.274, 7.423], [2.103, 8.774, 12.37], [9.264, 4.665, 5.899], [8.772, 9.217, 10.197], [5.684, 2.677, 5.392], [4.682, 10.07, 9.451], [3.765, 3.955, 11.136], [7.907, 1.104, 10.056], [8.797, 4.752, 7.453], [7.342, 8.203, 12.179], [0.935, 5.7, 9.598], [2.145, 7.383, 7.883], [10.11, 0.345, 8.575], [6.466, 5.249, 10.558], [9.996, 8.725, 12.438], [3.521, 3.625, 9.592], [0.971, 0.713, 7.812], [4.201, 2.12, 5.817], [4.209, 0.537, 5.455], [8.827, 8.846, 5.908], [3.726, 2.599, 12.022], [8.642, 10.458, 9.158], [0.707, 1.694, 6.53], [6.186, 9.282, 5.888], [2.077, 8.446, 6.65], [9.853, 7.606, 6.218], [4.667, 9.713, 6.276], [4.655, 1.331, 11.662], [4.685, 8.031, 12.076], [7.864, 5.056, 11.381], [6.599, 4.552, 9.105], [0.854, 7.152, 8.848], [8.968, 3.868, 11.18], [7.365, 2.613, 7.522], [5.196, 4.656, 11.358], [4.688, 10.034, 7.864], [3.423, 9.306, 10.154], [0.738, 6.55, 12.128], [0.807, 8.202, 10.101], [4.078, 0.036, 12.42], [10.065, 7.369, 7.844], [2.804, 2.816, 5.244], [7.881, 3.848, 8.44], [4.648, 1.085, 10.041], [7.694, 1.369, 11.653], [1.689, 9.894, 7.255], [1.978, 3.761, 7.521], [10.494, 4.181, 11.589], [6.205, 6.798, 10.273], [3.549, 8.567, 5.975], [7.71, 10.076, 7.912], [3.532, 9.149, 11.786], [1.063, 5.314, 11.171], [2.926, 2.761, 8.39], [8.186, 3.61, 5.225], [1.425, 3.113, 6.136], [5.977, 9.36, 10.171], [8.606, 9.176, 11.81], [8.25, 0.099, 12.45], [6.045, 8.092, 11.192], [8.56, 2.637, 12.119], [6.171, 1.672, 12.05], [0.792, 8.101, 11.731], [9.304, 6.249, 5.482], [7.235, 2.443, 5.9], [7.643, 9.903, 6.301], [7.726, 0.898, 5.609], [8.928, 3.472, 9.617], [2.523, 4.83, 11.65], [0.268, 4.088, 5.565], [0.856, 7.983, 5.667], [8.256, 4.795, 24.722], [9.383, 8.478, 21.144], [1.712, 3.042, 24.346], [10.314, 0.786, 17.126], [8.254, 1.296, 24.718], [0.24, 10.043, 22.961], [9.627, 8.292, 23.247], [9.424, 1.082, 21.2], [6.863, 4.86, 20.886], [0.238, 3.044, 22.959], [3.166, 10.026, 20.611], [8.624, 6.528, 15.875], [9.371, 4.73, 21.054], [2.963, 10.05, 22.763], [0.627, 2.741, 16.091], [1.713, 10.043, 24.348], [1.713, 6.542, 24.342], [6.963, 6.543, 24.35], [6.83, 8.387, 20.538], [2.542, 2.973, 20.631], [4.379, 8.295, 23.244], [0.297, 9.981, 20.46], [3.007, 8.295, 24.714], [5.257, 1.618, 19.253], [7.916, 6.599, 20.508], [4.178, 8.258, 21.027], [6.959, 3.042, 24.347], [7.025, 9.064, 17.771], [7.937, 3.122, 20.585], [7.848, 10.077, 20.77], [0.564, 1.294, 24.774], [1.571, 9.508, 16.082], [3.007, 4.792, 24.712], [9.626, 1.293, 23.247], [5.231, 8.089, 19.008], [5.816, 8.297, 24.775], [5.489, 3.042, 22.956], [1.589, 4.869, 20.983], [8.603, 9.56, 15.574], [1.289, 6.59, 18.982], [0.22, 4.798, 19.495], [2.965, 6.545, 22.758], [4.128, 1.368, 21.072], [5.491, 6.545, 22.96], [4.374, 1.292, 23.247], [0.566, 4.796, 24.772], [9.177, 3.048, 18.932], [8.214, 10.043, 22.763], [6.962, 10.043, 24.346], [9.625, 4.794, 23.247], [8.257, 8.293, 24.72], [2.01, 8.198, 17.55], [0.566, 8.29, 24.773], [5.241, 4.85, 19.463], [2.554, 6.677, 20.709], [6.49, 6.473, 19.002], [2.938, 1.354, 16.777], [1.644, 0.967, 20.818], [6.529, 3.225, 19.054], [8.213, 6.543, 22.764], [0.241, 6.542, 22.953], [5.814, 4.793, 24.771], [3.926, 8.23, 17.458], [4.109, 4.738, 21.157], [4.378, 4.793, 23.242], [5.813, 1.292, 24.773], [2.96, 3.039, 22.759], [3.005, 1.295, 24.722], [1.696, 1.156, 14.268], [8.211, 3.047, 22.762], [9.138, 6.265, 18.917], [5.493, 10.044, 22.954], [1.523, 0.835, 15.973], [1.782, 9.642, 18.961], [9.851, 8.369, 17.593], [4.751, 10.13, 19.27], [9.658, 2.622, 17.169], [3.956, 6.487, 19.296], [5.921, 3.406, 15.092], [9.852, 6.478, 17.073], [10.172, 4.63, 17.317], [1.776, 3.394, 13.938], [5.451, 1.481, 17.159], [4.9, 4.926, 15.541], [3.303, 4.714, 14.888], [3.945, 3.113, 19.18], [8.38, 3.132, 15.978], [9.129, 10.168, 19.199], [1.62, 8.512, 21.111], [6.694, 0.767, 14.816], [0.946, 6.814, 16.312], [5.598, 6.373, 14.877], [1.202, 3.131, 19.157], [7.147, 7.968, 14.718], [8.592, 9.752, 17.301], [6.825, 1.297, 20.591], [8.023, 1.205, 17.3], [6.706, 1.965, 16.011], [4.9, 4.944, 17.309]]}, "structure_after_r2SCAN": {"cell_angstrom": [10.5, 10.5, 30.0], "elements": "O O O Si O O Si Si O O O O O O Si O O Si Si O O O Si O O Si Si Si Si O O O Si Si O O O O O O O O O Si O Si O O O O O O Si Si Si O Si O Si O Si O O Si O Si Si O O O O O O O Hf O O O Hf O O O Hf O O O O Hf Hf Hf O Hf Hf Hf O Hf Hf O Hf O Hf Hf O O O Hf Hf O O O O O Hf O O O Hf O O O Hf Hf O Hf O Hf Hf O O O O O O O O O Hf O O O O O O O W O O O W O O W O Na O W O O O O O O O O O Na W O O W O", "tags": "001010111011001110000110000011110101011110001100110011000111111100001100212122211211121222112121112111212212211112122212222121111112221122221212111111111111111111111111111", "positions_angstrom": [[1.993, 1.491, 8.82], [4.124, 2.274, 7.423], [2.158, 8.635, 12.364], [9.264, 4.665, 5.899], [8.794, 9.242, 10.227], [5.684, 2.677, 5.392], [4.692, 10.068, 9.453], [3.766, 3.998, 11.111], [7.903, 1.111, 10.051], [8.797, 4.752, 7.453], [7.389, 8.17, 12.139], [0.882, 5.693, 9.578], [2.145, 7.383, 7.883], [10.11, 0.345, 8.575], [6.476, 5.272, 10.537], [10.044, 8.777, 12.443], [3.537, 3.637, 9.567], [0.971, 0.713, 7.812], [4.201, 2.12, 5.817], [4.209, 0.537, 5.455], [8.827, 8.846, 5.908], [3.71, 2.638, 11.977], [8.642, 10.455, 9.169], [0.707, 1.694, 6.53], [6.186, 9.282, 5.888], [2.077, 8.446, 6.65], [9.853, 7.606, 6.218], [4.667, 9.713, 6.276], [4.619, 1.352, 11.641], [4.763, 8.091, 12.113], [7.884, 5.07, 11.343], [6.608, 4.577, 9.083], [0.854, 7.152, 8.848], [8.97, 3.866, 11.164], [7.365, 2.613, 7.522], [5.216, 4.661, 11.325], [4.688, 10.034, 7.864], [3.46, 9.26, 10.151], [0.627, 6.525, 12.102], [0.825, 8.196, 10.101], [3.97, 0.08, 12.378], [10.065, 7.369, 7.844], [2.804, 2.816, 5.244], [7.881, 3.848, 8.44], [4.624, 1.085, 10.021], [7.679, 1.362, 11.648], [1.689, 9.894, 7.255], [1.978, 3.761, 7.521], [10.518, 4.127, 11.559], [6.193, 6.817, 10.255], [3.549, 8.567, 5.975], [7.71, 10.076, 7.912], [3.547, 9.135, 11.789], [1.049, 5.314, 11.157], [2.926, 2.761, 8.39], [8.186, 3.61, 5.225], [1.425, 3.113, 6.136], [6.007, 9.387, 10.158], [8.627, 9.183, 11.853], [8.238, 0.112, 12.469], [6.09, 8.12, 11.176], [8.55, 2.64, 12.11], [6.149, 1.661, 12.024], [0.793, 8.077, 11.737], [9.304, 6.249, 5.482], [7.235, 2.443, 5.9], [7.643, 9.903, 6.301], [7.726, 0.898, 5.609], [8.926, 3.457, 9.606], [2.557, 4.944, 11.551], [0.268, 4.088, 5.565], [0.856, 7.983, 5.667], [7.399, 3.917, 24.342], [8.517, 7.621, 20.754], [0.855, 2.165, 23.966], [9.596, 0.021, 16.85], [7.397, 0.418, 24.338], [-0.617, 9.166, 22.581], [8.77, 7.415, 22.868], [8.565, 0.221, 20.811], [6.037, 3.975, 20.498], [-0.619, 2.167, 22.579], [2.318, 9.186, 20.232], [7.826, 5.72, 15.572], [8.536, 3.844, 20.669], [2.106, 9.172, 22.383], [-0.328, 1.918, 15.567], [0.856, 9.166, 23.969], [0.856, 5.664, 23.962], [6.106, 5.665, 23.97], [5.97, 7.506, 20.14], [1.758, 2.129, 20.254], [3.522, 7.417, 22.865], [-0.556, 9.159, 20.07], [2.15, 7.418, 24.335], [4.442, 0.719, 18.875], [7.082, 5.725, 20.122], [3.292, 7.395, 20.648], [6.102, 2.165, 23.967], [6.346, 8.182, 17.163], [7.113, 2.235, 20.217], [6.987, 9.186, 20.398], [-0.293, 0.416, 24.395], [0.849, 8.822, 15.68], [2.15, 3.915, 24.333], [8.769, 0.416, 22.867], [4.34, 7.161, 18.693], [4.958, 7.419, 24.395], [4.632, 2.164, 22.577], [0.761, 4.042, 20.607], [8.085, 8.805, 15.148], [0.445, 5.746, 18.569], [-0.587, 3.934, 19.131], [2.108, 5.667, 22.379], [3.294, 0.5, 20.684], [4.634, 5.667, 22.58], [3.517, 0.415, 22.867], [-0.291, 3.918, 24.392], [8.375, 2.197, 18.544], [7.357, 9.166, 22.384], [6.105, 9.166, 23.967], [8.768, 3.916, 22.868], [7.4, 7.416, 24.34], [1.14, 7.434, 17.117], [-0.291, 7.413, 24.393], [4.42, 3.937, 19.105], [1.643, 5.876, 20.332], [5.647, 5.597, 18.623], [2.122, 0.731, 16.398], [0.801, 0.12, 20.448], [5.728, 2.322, 18.658], [7.356, 5.666, 22.384], [-0.616, 5.665, 22.573], [4.957, 3.916, 24.392], [3.056, 7.323, 17.125], [3.301, 3.723, 20.783], [3.521, 3.915, 22.863], [4.956, 0.415, 24.393], [2.103, 2.161, 22.38], [2.148, 0.417, 24.343], [1.018, 0.497, 13.868], [7.354, 2.169, 22.383], [8.322, 5.427, 18.543], [4.636, 9.167, 22.574], [0.752, 0.156, 15.56], [0.964, 8.814, 18.586], [9.19, 7.543, 17.257], [3.942, 9.232, 18.909], [8.796, 1.779, 16.788], [3.12, 5.565, 19.017], [4.949, 2.455, 14.751], [9.088, 5.626, 16.728], [9.393, 3.776, 16.928], [0.723, 2.813, 13.727], [4.693, 0.466, 16.79], [4.044, 4.051, 15.198], [2.426, 3.986, 14.566], [3.14, 2.205, 18.762], [7.442, 2.343, 15.666], [8.26, 9.314, 18.811], [0.742, 7.683, 20.73], [5.967, -0.11, 14.414], [0.138, 5.998, 15.883], [4.855, 5.439, 14.528], [0.418, 2.301, 18.778], [6.227, 7.275, 14.701], [7.928, 8.905, 16.879], [5.987, 0.416, 20.223], [7.285, 0.351, 16.855], [5.88, 1.071, 15.633], [4.065, 4.088, 16.958]]}, "run_times": ["melt and quench of 2 cells with the learned potential PET-MAD, 64 runs (171 atoms): 2,325 to 6,696 s each on 4 vCPUs (AMD EPYC, Intel Xeon).", "r²SCAN relaxation, 127 runs (171 atoms): 141 to 1,203 s each on 16 vCPUs (AMD EPYC, Intel Xeon).", "HSE06 single point, 4 runs (171 atoms): 728 to 1,085 s each on 16 vCPUs (AMD EPYC, Intel Xeon)."]}